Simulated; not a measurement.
{"formula": "Y3Pt2Ag", "space_group": "Cmmm", "property": "plasma frequency and Fermi velocity", "method": {"name": "r²SCAN", "program": "The DFT code and BoltzTraP2 26.3.1", "known_error": "In our tests on 28 metals, its plasma frequencies missed the measured ones by 13% in the median and were mostly too high, most of all in the magnets Fe and FeSn, at 1.7 and 2.6 times the measured."}, "notes": ["BoltzTraP2 interpolated the bands from 1820 irreducible k-points. The sums over the Fermi surface are at 300 K, without spin–orbit coupling. The plasma frequency is Drude's, unscreened. All electrons are taken to have one mean free path λ, which isn't calculated. Correlations that make electrons heavier are left out."], "values": {"plasma_frequency_eV": 5.34, "rms_fermi_velocity_1e5_m_per_s": 6.24, "resistivity_times_mean_free_path_1e-16_ohm_m2": 11.4, "lowest_plasma_frequency_eV": 4.79, "highest_plasma_frequency_eV": 5.65, "resistivity_times_mean_free_path_along_best_axis_1e-16_ohm_m2": 10.1, "resistivity_times_mean_free_path_along_worst_axis_1e-16_ohm_m2": 14.1}, "structure": {"cell": {"a": 4.991, "b": 14.878, "c": 3.534}, "sites": [["Y", "2a", 0, 0, 0], ["Y", "4i", 0, 0.3268, 0], ["Pt", "4j", 0, 0.162, 0.5], ["Ag", "2c", 0.5, 0, 0.5]], "relaxed_in": "r²SCAN", "starting_structure": "a calculated one from the Alexandria database"}, "ground_state": {"method": "r²SCAN", "program": "dft", "energy_above_hull_meV_per_atom": 48, "magnetic_order": "none"}, "notes_on_the_results": {"notes": ["The plasma frequency is 5.65 eV along a, 5.54 along c and 4.79 along b, with a root mean square of 5.34. On their own k-mesh, these sums have 0.61 states per eV and atom at the Fermi level.", "The resistivity times λ is 10.1 × 10⁻¹⁶ Ω m² along a, 10.8 along c and 14.1 along b, with a harmonic mean of 11.4."]}, "run_times": {"this_property": ["r²SCAN single point with band energies (6 atoms, 336 k-points, bands at 112 k-points): 12 s on 4 vCPUs (AMD EPYC).", "r²SCAN single point with band energies, 7 runs (6 atoms, 336 k-points): from 7 s (bands at 320 k-points) to 14 s (bands at 910 k-points) on 16 vCPUs (AMD EPYC), summing to 67 s.", "BoltzTraP2, band interpolation and Boltzmann transport, 4 runs (6 atoms, 6 bands): from 9 s (288 irreducible k-points) to 23 s (1,820 irreducible k-points) on 4 vCPUs (AMD EPYC), summing to 54 s.", "Together these used 22 vCPU-minutes."]}}